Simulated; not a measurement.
{"step": "BH3* + F* → BH2* + HF*", "face": "Mo(111)", "about": "Part of a network of reactions for the thermal atomic layer deposition of Mo on itself. The slab was cut from the crystal at rev-vdW-DF2's lattice (a = 3.149 Å), and is 9.7 Å thick, with its lowest 50% of atoms held. In rev-vdW-DF2 its surface energy is 8% above that of the lowest face that was tried, (110). In rev-vdW-DF2's tests of this slab with Cl, CO and an adatom, a finer k-mesh than the energies' moved an energy of adsorption by up to 0.03 eV (1.5%), a wider cell (where the site was the same) by 0.010 eV (0.6%), and more held layers by 0.06 eV (3.7%), where the percentages are of those energies' mean size.", "method": "Plane-wave PAW DFT in our DFT code. rev-vdW-DF2 made the structures and vibrations, from starts that learned potentials proposed, and r²SCAN+rVV10, optB88-vdW and RPBE are single points on those structures. optB88-vdW is close kin to rev-vdW-DF2, so their agreement shows little, and RPBE has no dispersion, so it binds large fragments too weakly. A star marks what is adsorbed. Each fragment is alone in its cell on a clean face, where a film that grows is crowded and rough. Energies are electronic, with no zero-point energy unless they say so. The slab is Mo84, with its lowest 42 atoms held, in a cell of 1.20 nm² by 25 Å, with a dipole correction. Its k-mesh is 2×2 shifted for structures and 3×3 shifted for energies, which are extrapolated from a Gaussian smearing of 0.2 eV. Each energy had a search for lower electronic states. rev-vdW-DF2's also tested for a magnet, and the other methods have spin only where it found one. Wavenumbers are with the slab held still, so by the reduced mass the stretch of a bond to one of its atoms is too low, by up to about half where that atom is much the lighter. Reactants and products are each at their lowest found, and apart, from runs that aren't among those timed here. Atoms count as bonded within 1.22 times the sum of their covalent radii plus 0.1 Å, and hollows of different stacking aren't told apart.", "search": "The learned potential PET-MAD began 18 scans and 40 guesses with the bonds half made, and refined the lowest, which it also tried at 24 other places. Another learned potential climbed from 32 copies of the lowest tops. DFT tried 2 of the lowest paths, and a lower one may exist. Moves between sites and conformers are taken to be faster than the step. One calculator jumped between all these structures, which is the likely cause of any warning on its trajectory's energy.", "known_errors": ["Against 15 barriers of small molecules on Ru, Rh, Ir and NiAl, derived from measurements (three are those of functionals that match molecular beams, one of them RPBE), the mean absolute error was 0.41 eV (46% of the mean size) in rev-vdW-DF2, 0.50 (55%) in r²SCAN+rVV10, 0.35 (39%) in optB88-vdW and 0.16 (18%) in RPBE. On average rev-vdW-DF2 put the 7 from the gas 0.56 eV (77%) too low, the 5 splittings on the surface 0.29 eV (31%) too low and the 3 recombinations 0.28 eV (22%) too high. In rev-vdW-DF2, 29 differences between them of over 0.2 eV (0.87 on average) were 58% off, and 86% had the right sign. So rev-vdW-DF2 missed our pass mark (0.2 eV and 25%, with differences under 50% off and 85% right in sign). RPBE met it. Trends between faces are barely tested. No measured case had a halogen, a precursor or a large ligand, or was on Mo or a silicide.", "A random 162 steps were searched again on PET-MAD alone, about three times as hard and from another seed. In rev-vdW-DF2 its top was over 0.1 eV lower (about 14% of a typical barrier) in 24, and that much higher in 11. Only 10 of the lower ones were converged saddles that lead to the products, and those were at most 0.5 eV lower.", "As a test of the program alone, VASP made r²SCAN+rVV10 single points on the same structures for 1099 steps of smaller fragments without spin. Its barriers differed from our DFT code's by a mean 0.004 eV (0.6% of their mean size), and by at most 0.03."], "outcome": "The top is a saddle that was converged on DFT's forces, with a negative curvature along its mode. DFT relaxations from its two sides gave the structures before and after it. Those could stop at 0.05 eV/Å, so either may be a shelf and no true minimum.", "top_above_the_reactants_eV": {"rev-vdW-DF2": 1.36, "r²SCAN+rVV10": 1.4, "optB88-vdW": 1.42, "RPBE": 1.41, "range": "0.06 eV, 4% of their mean size (0.06 eV without RPBE)"}, "reaction_energy_eV": {"rev-vdW-DF2": 1.27, "r²SCAN+rVV10": 1.28, "optB88-vdW": 1.37, "RPBE": 1.28, "range": "0.10 eV, 8% of their mean size (0.10 eV without RPBE)", "signs": "agree"}, "rates": {"about": "By transition-state theory, at kT/h over the highest in free energy of the top and the two sides, with no tunnelling, diffusion or count of equivalent paths. Where two fragments meet, a constant is per site, and is to be multiplied by both coverages. The adsorbate's atoms vibrate harmonically on a rigid slab, with imaginary modes and those under 50 cm⁻¹ raised to that, which understates the entropy of what is loosely bound.", "°C": [200, 300, 400], "forward": {"rev-vdW-DF2_zero_point_change_to_the_top_eV": -0.1, "rev-vdW-DF2_prefactor_over_the_top_at_300_°C_per_s": "6.9e+12", "log10_rate_constant_per_s": {"rev-vdW-DF2": [-0.6, 1.8, 3.5], "r²SCAN+rVV10": [-1.2, 1.4, 3.1], "optB88-vdW": [-1.3, 1.2, 3.0], "RPBE": [-1.2, 1.3, 3.1], "range": [0.7, 0.6, 0.5], "range_without_RPBE": [0.7, 0.6, 0.5]}}, "backward": {"rev-vdW-DF2_zero_point_change_to_the_top_eV": -0.08, "rev-vdW-DF2_prefactor_over_the_top_at_300_°C_per_s": "1.5e+12", "log10_rate_constant_per_s": {"rev-vdW-DF2": [12.2, 12.2, 12.2], "r²SCAN+rVV10": [11.7, 11.8, 11.9], "optB88-vdW": [12.6, 12.5, 12.5], "RPBE": [11.7, 11.8, 11.8], "range": [0.9, 0.7, 0.7], "range_without_RPBE": [0.9, 0.7, 0.6]}}}, "in_rev-vdW-DF2": {"apart": {"BH3*": "B to 4 Mo; H to 1 Mo (×3)", "F*": "F to 1 Mo", "BH2*": "B to 4 Mo; H to 1 Mo (×2)", "HF*": "F to 1 Mo"}, "along_the_path": {"before": {"eV_against_the_top_on_the_structures_mesh": -1.3, "parting_B1–H4_Å": 1.34, "forming_H4–F5_Å": 2.94, "bonded": "B to 4 Mo; H to 1 Mo (×3); F to 1 Mo"}, "top": {"eV_against_the_top_on_the_structures_mesh": 0.0, "parting_B1–H4_Å": 1.82, "forming_H4–F5_Å": 1.16, "bonded": "B to 4 Mo; H to 1 Mo (×2); F to 1 Mo"}, "after": {"eV_against_the_top_on_the_structures_mesh": -0.07, "parting_B1–H4_Å": 2.44, "forming_H4–F5_Å": 0.99, "bonded": "B to 4 Mo; H to 1 Mo (×2); F to 1 Mo"}}, "at_the_top": {"bonds_to_the_slab_Å": {"B1–Mo(s)": [2.21, 2.36, 2.36, 2.65], "H2–Mo(s)": [2.0], "H3–Mo(s)": [2.0], "F5–Mo(s)": [2.19]}, "own_bonds_Å": {"B1–H2": 1.27, "B1–H3": 1.27, "H4–F5": 1.16}, "bader_charge_e": -1.1, "bader_charges_e": {"B1": 0.33, "H2": -0.56, "H3": -0.56, "H4": 0.39, "F5": -0.71}, "work_function_eV": {"clean": 4.27, "with_it": 4.46}, "d_band_centre_of_the_bonded_atoms_when_clean_eV": -0.15, "largest_move_of_a_slab_atom_Å": 0.11, "wavenumbers_cm-1": "780i 81 149 283 423 449 463 494 582 748 921 1001 1309 2007 2017", "structure_Å": "B1 0.00 0.00 0.88; H2 0.21 -1.04 1.58; H3 0.59 0.88 1.58; H4 -1.72 0.33 1.39; F5 -2.71 0.53 1.95; Mo(s) 1.19 -0.23 -1.47; Mo(s) -1.43 0.28 -0.78; Mo(s) -0.45 -2.17 0.07; Mo(s) 0.38 2.18 0.07; Mo(s) -3.86 0.74 0.10"}}, "run_times": ["a search for a fragment's poses with the learned potential PET-MAD (88 atoms): 84 s on 16 vCPUs (AMD EPYC).", "a search for a step's saddles with the learned potential PET-MAD (89 atoms): 1,394 s on 16 vCPUs (AMD EPYC).", "rev-vdW-DF2 search for a saddle and its ends in our DFT code, with the learned potential PET-MAD choosing the steps (89 atoms): 1,525 s on 16 vCPUs (Intel Xeon).", "rev-vdW-DF2 relaxation of a slab in our DFT code (84 atoms): 71 s on 16 vCPUs (Intel Xeon).", "rev-vdW-DF2 single point on a slab in our DFT code, with a search for lower electronic states, 3 runs (84 to 89 atoms): 55 to 929 s each on 16 vCPUs (AMD EPYC, Intel Xeon).", "r²SCAN+rVV10 single point on a slab in our DFT code, with a search for lower electronic states, 2 runs (84 to 89 atoms): 183 to 326 s each on 16 vCPUs (AMD EPYC).", "optB88-vdW single point on a slab in our DFT code, with a search for lower electronic states, 2 runs (84 to 89 atoms): 81 to 114 s each on 16 vCPUs (Intel Xeon).", "RPBE single point on a slab in our DFT code, with a search for lower electronic states, 2 runs (84 to 89 atoms): 142 to 168 s each on 16 vCPUs (Intel Xeon).", "searches for saddles and their ends with a learned potential, and not DFT (89 atoms): 25 s on one shared H100.", "rev-vdW-DF2 force constants of an adsorbate by finite differences in our DFT code (89 atoms): 539 s on 16 vCPUs (AMD EPYC)."]}